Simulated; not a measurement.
{"formula": "Ba2Pd4Bi3Sb", "space_group": "P-4m2", "property": "orbital make-up of the electronic states", "method": {"name": "r²SCAN+rVV10, with Löwdin's projections of the states", "program": "our DFT code", "known_error": "In our tests on 61 crystals, our DFT code and VASP agreed within 0.05 eV on a centre and 1 point on a share nine times in ten, but another choice of orbitals often changes a share by 10 to 60% of itself, and typically moves a centre by 0.1 eV, or by 0.3 for an early metal's d and 0.7 for a metal's p."}, "notes": ["Our DFT code projects the states on free atoms' orbitals, made orthogonal by Löwdin's method, and our own script averages over energy, so counts and shares are approximate.", "A shell's centre is the mean energy of the middle 80% of its filled states, over all its element's atoms, and its marks are the means around their 10% and 90% points. Its count includes its share of the bonds, so a formally empty shell has one too.", "Energies are from the Fermi level, and states are counted down to −12 eV, or −17 for Ba 5p, Bi 6s, Bi 6p, Sb 5s and Sb 5p. A shell may have gaps between its marks, so its centre is a mean and needn't be a level. Weight in a distant band can pull a mark far out, and the centre too.", "Densities of states are of both spins, and are converged to about 5%, except beside narrow peaks and in dips. Those at the Fermi level are averaged over about 0.1 eV, so beside a steep edge they take in its tail.", "The rest of the states lies in shells that aren't named, such as most elements' outer s, or in no orbital, as between the atoms. Most metals' empty p shells aren't projected on, so their neighbours' counts and shares take in part of that weight.", "The empty d shell of Ba is projected on for the shares, and not for the counts.", "The d shell of Ba is wide enough to take in part of the neighbours' states, so its weight at the Fermi level can be too high.", "These states are calculated without spin–orbit coupling, which would split Ba 5p, Bi 6p and Sb 5p."], "structure": {"cell": {"a": 4.869, "c": 10.806}, "sites": [["Ba", "2g", 0, 0.5, 0.2448], ["Pd", "1a", 0, 0, 0], ["Pd", "1b", 0.5, 0.5, 0], ["Pd", "2g", 0, 0.5, 0.6191], ["Bi", "1c", 0.5, 0.5, 0.5], ["Bi", "2g", 0, 0.5, 0.876], ["Sb", "1d", 0, 0, 0.5]], "relaxed_in": "r²SCAN+rVV10", "starting_structure": "a calculated one from the Alexandria database"}, "values": {"filled_shells": {"Ba 5p": {"electrons_per_atom": 6.0, "centre_eV": -13.62, "lower_mark_eV": -13.8, "upper_mark_eV": -12.9}, "Pd 4d": {"electrons_per_atom": 9.4, "centre_eV": -3.01, "lower_mark_eV": -4.3, "upper_mark_eV": -1.6}, "Bi 6s": {"electrons_per_atom": 1.8, "centre_eV": -11.16, "lower_mark_eV": -12.1, "upper_mark_eV": -6.1}, "Bi 6p": {"electrons_per_atom": 3.7, "centre_eV": -2.89, "lower_mark_eV": -5.0, "upper_mark_eV": -0.5}, "Sb 5s": {"electrons_per_atom": 1.7, "centre_eV": -9.42, "lower_mark_eV": -10.7, "upper_mark_eV": -3.9}, "Sb 5p": {"electrons_per_atom": 3.7, "centre_eV": -3.06, "lower_mark_eV": -5.7, "upper_mark_eV": -0.7}}, "states_at_the_fermi_level_per_eV_per_atom": 0.5, "mean_states_per_eV_per_atom_in_ranges_from_the_fermi_level": {"−1.5 to 0 eV": 0.59, "−0.3 to 0 eV": 0.52, "0 to 0.3 eV": 0.48, "0 to 1.5 eV": 0.36}, "shares_at_the_fermi_level_percent": {"Bi 6p": 38, "Pd 4d": 25, "Ba 5d": 19, "Sb 5p": 7, "Bi 6s": 2, "Sb 5s": 2, "the rest": 6}, "states_at_the_fermi_level_per_eV_per_atom_of_its_element": {"Ba 5d": 0.48, "Pd 4d": 0.32, "Bi 6s": 0.029, "Bi 6p": 0.64, "Sb 5s": 0.085, "Sb 5p": 0.35}}, "ground_state": {"method": "r²SCAN+rVV10", "program": "our DFT code", "energy_above_hull_meV_per_atom": 22, "magnetic_order": "none"}, "notes_on_the_results": {"notes": ["Within 1.5 eV of the Fermi level the density of states, per eV and atom and averaged over about 0.1 eV, is highest (0.78) at −1.20 eV. Within 1.5 eV of the Fermi level it is lowest (0.20) at the upper end of that range."]}, "run_times": {"this_property": ["Our DFT code, r²SCAN+rVV10 single point with density of states, 2 runs (10 atoms, 196 k-points, 1,176-point k-mesh for the density of states): 34 to 43 s each on 16 vCPUs (AMD EPYC).", "Of these, the runs added for the analysis of the shells (methods run: r²SCAN+rVV10) used 11 vCPU-minutes.", "Of these, the runs added for the analysis of the Fermi level (methods run: r²SCAN+rVV10) used 9.1 vCPU-minutes.", "A calculation may also rest on runs that weren't added for it."]}}